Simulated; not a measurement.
{"formula": "MnCr2GeS6", "space_group": "R3", "property": "spontaneous polarisation and its reversal", "method": {"name": "r²SCAN, with a search for a non-polar structure from which the Berry phase could be followed, at 0 K", "program": "The DFT code, with our own scripts for that search", "known_error": "The error of these figures isn't known, since our tests against measurement counted no such run."}, "notes": ["The search went on to far references, which take a large shear, or a shift of over 1.2 Å for some atom or 0.56 Å as a root mean square.", "Of six far references that were found, DFT was given only the one that a learned potential, PET-OMat, chose after relaxing each itself. No value here is the potential's.", "References were sought only in the crystal's primitive cell. An antipolar order that needs a larger cell wasn't tried, and could lie far lower, even below the crystal.", "The remaining notes are on the crystal's structure and ground state.", "r²SCAN can choose the wrong magnetic order, or give one to a crystal that really has none."], "caution": "Some of these results are doubtful; see the notes after them.", "structure": {"cell": {"a": 6.093, "c": 16.547}, "sites": [["Mn", "3a", 0, 0, 0], ["Cr", "3a", 0, 0, 0.197], ["Cr", "3a", 0, 0, 0.6993], ["Ge", "3a", 0, 0, 0.5057], ["S", "9b", 0.0404, 0.6852, 0.269], ["S", "9b", 0.0236, 0.3559, 0.7712]], "relaxed_in": "r²SCAN", "starting_structure": "a calculated one from the Alexandria database"}, "values": {"spontaneous_polarisation_μC_per_cm2": null, "switching_barrier_upper_bound_meV_per_atom": null, "polar_well_depth_upper_bound_meV_per_atom": null, "ideal_switching_field_upper_bound_MV_per_cm": null}, "ground_state": {"method": "r²SCAN", "program": "dft", "energy_above_hull_meV_per_atom": 118, "magnetic_order": "ferrimagnetic"}, "notes_on_the_results": {"notes": ["No polarisation or barrier is given. The reference is a non-polar structure halfway to the reversed crystal, but it came out with no gap, or one under 0.15 eV, which in a magnet may be a failing of the calculation. Each atom is taken straight to a nearby place of its kind in the reversed copy, so routes on which a group turns far, and most on which layers slide, aren't tried.", "Relaxed with its symmetry held, the reference has space group R32, and came out 163 meV per atom above the crystal.", "With its own axes and origin, it has a = 6.182 Å and c = 16.75 Å, with Mn at 3a (0, 0, 0), Cr at 6c (0, 0, 0.2567), Ge at 3b (0, 0, 0.5), S at 9d (0.6276, 0, 0) and S at 9e (0.3554, 0, 0.5).", "This reference did relax, but we give no depth for the polar well where a calculation on its route failed or is in doubt.", "A far one, in space group P-1, lies 326 meV per atom above the crystal. It gives no polarisation, since it came out with no gap, or one under 0.15 eV, which in a magnet may be a failing of the calculation.", "The remaining notes are on the crystal's structure and ground state.", "Without a U, the gap in r²SCAN of a compound with moments on an open d shell can be several times too narrow."]}, "run_times": {"this_property": ["r²SCAN relaxation, 5 runs (10 atoms, spin-polarised): from 7 s (100 k-points, 2 steps) to 53 s (5×5×5 k-mesh, 14 steps) on 16 vCPUs, summing to 1.8 min.", "r²SCAN single point, 2 runs (10 atoms, 6×6×6 k-mesh, spin-polarised): 21 to 22 s each on 4 vCPUs (Intel Xeon).", "r²SCAN single point, 2 runs (10 atoms, spin-polarised): 11 s (448 k-points) and 68 s (8×8×8 k-mesh) on 16 vCPUs (Intel Xeon).", "r²SCAN single point with band energies, 5 runs (10 atoms, 448 k-points, spin-polarised): from 14 s (bands at 164 k-points) to 95 s (bands at 508 k-points) on 16 vCPUs, summing to 2.7 min.", "The learned potential PET-OMat, screening of polarisation-switching paths (10 atoms, 6 paths): 20 s on 4 vCPUs (AMD EPYC).", "Together these used 97 vCPU-minutes."]}}